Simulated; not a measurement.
{"formula": "La3NpO7", "space_group": "P-1", "property": "magnetic ground state among collinear orders", "method": {"name": "r²SCAN", "program": "dft", "known_error": "On compounds of Ce, Yb and the actinides in our tests, it told rightly whether a magnet has a net moment or is an antiferromagnet in 29 of 41, and gave moments to 30 of 43 that have no magnetic order."}, "notes": ["The moments are spins alone, and a site's is that within a sphere whose radius is about 0.4 of its atom's shortest bond.", "A label such as Np1 counts that element's sites, in the structure's order.", "The values with spin–orbit coupling rest on a further run, with no atom moved and the spins started along c. All the others leave it out. A small change in an actinide's spin doesn't show that the coupling matters little.", "A partly filled 5f shell has several states in r²SCAN, and a calculation can end in one that is up to 0.1 eV per atom above the lowest, with another gap and another ranking of the magnetic orders.", "The moments on neptunium are the spins alone, without the orbital moment, which opposes the spin and is usually as large or larger. The real moments on neptunium, and their order, may be quite different, or they may vanish.", "r²SCAN puts the filled 5f levels of neptunium too high and the empty ones too low, so the real gap may be much wider than r²SCAN's, as it was by 1.5 to 2 eV in our tests of three dioxides."], "caution": "Some of these results are doubtful; see the notes after them.", "structure": {"cell": {"a": 6.821, "b": 6.837, "c": 8.097, "alpha": 89.67, "beta": 72.98, "gamma": 81.49}, "sites": [["La", "2i", 0.002, 0.5379, 0.2506], ["La", "2i", 0.4669, 0.2686, 0.378], ["La", "2i", 0.494, 0.2529, 0.8851], ["Np", "1a", 0, 0, 0], ["Np", "1b", 0, 0, 0.5], ["O", "2i", 0.0637, 0.2793, 0.0169], ["O", "2i", 0.0805, 0.2937, 0.453], ["O", "2i", 0.0941, 0.8787, 0.2245], ["O", "2i", 0.3095, 0.9294, 0.4675], ["O", "2i", 0.3454, 0.9362, 0.8837], ["O", "2i", 0.3627, 0.4479, 0.1513], ["O", "2i", 0.3618, 0.4362, 0.6675]], "relaxed_in": "r²SCAN", "starting_structure": "a guess, made by putting other elements into another crystal's structure, and relaxing or resizing it with learned potentials"}, "values": {"magnetic_order": "ferromagnetic", "kind_of_order_is_decided_in_this_method": false, "net_moment_μB_per_formula_unit": 2.0, "magnetisation_T": 0.13, "site_moments_μB": {"Np1": 1.77, "Np2": 1.76, "O1": -0.08, "O4": -0.08}, "with_spin_orbit": {"sizes_of_spin_moments_μB": {"Np": 1.62}, "net_spin_moment_μB_per_formula_unit": 1.86}, "without_it_on_the_same_k_points": {"sizes_of_spin_moments_μB": {"Np": 1.76}, "net_spin_moment_μB_per_formula_unit": 2.0}, "list_of_orders": [{"order": "spins opposed in none of the Np1–Np2 pairs at 4.05 Å, all of the Np1–Np1 pairs at 6.82 Å and all at 6.84 Å", "energy_meV_per_magnetic_atom": -0.1}, {"order": "spins opposed in none of the Np1–Np2 pairs at 4.05 Å, none of the Np1–Np1 pairs at 6.82 Å and all at 6.84 Å", "energy_meV_per_magnetic_atom": -0.1}, {"order": "spins opposed in none of the Np1–Np2 pairs at 4.05 Å, all of the Np1–Np1 pairs at 6.82 Å and none at 6.84 Å", "energy_meV_per_magnetic_atom": 0.0}, {"order": "parallel spins", "energy_meV_per_magnetic_atom": 0}, {"order": "spins opposed in all of the Np1–Np2 pairs at 4.05 Å, all of the Np1–Np1 pairs at 6.82 Å and all at 6.84 Å", "energy_meV_per_magnetic_atom": 6.6}]}, "ground_state": {"method": "r²SCAN", "program": "dft", "energy_above_hull_meV_per_atom": 0}, "notes_on_the_results": {"notes": ["By their coarse meshes of k-points, the list's energies can be several meV off.", "The magnetic order is undecided, since the lowest states are too close to rank with confidence. One of them has opposed spins and no net moment, and the values are for another.", "No state is clearly lower than this one, of those found from 13 collinear starts. The list's distances and energies, per Np, are from rougher runs with fewer k-points, on the structure relaxed from parallel spins. With the full k-points, and relaxed only where that promised a gain, the best other state lies 0.1 meV per Np lower. That is so slight that parallel spins are shown by convention. The gap depends on the order: in r²SCAN and on the same k-points, another state, with opposed spins and no net moment, has a gap that is 0.08 eV wider. The list leaves out further states, from +3.3 up."]}}